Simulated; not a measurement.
{"formula": "BiScSe3", "space_group": "R3m", "property": "relaxed structure and formation energy", "method": {"name": "r²SCAN+rVV10", "program": "dft", "known_error": "On layered crystals in our tests, it missed measured formation enthalpies by 0.08 eV per atom and volumes by 1.9% on average. Its competing phases and elements may have used one too. Put on one zero, their energies agreed within 0.13 meV per atom in nine of ten, but about one magnetic run in fifty ended in another state."}, "notes": ["A learned potential took the relaxation's first steps, and DFT finished it. No distortion of lower symmetry was looked for, except any that an order of spins or orbitals brings, so the crystal may be unstable against one.", "The values with spin–orbit coupling rest on a further run, with no atom moved. All the others leave it out. In our tests on four compounds of Pb, formation energies lay 0.12 eV per atom below measured enthalpies on average without the coupling, and 0.03 below with it.", "The hull is built from a list of measured and predicted phases of these elements, in the same method. Most of those were relaxed by a learned potential and then loosely by DFT, which in a few left the potential's cell as it was.", "In our tests the cohesive energies of 22 transition metals missed by 0.4 eV per atom on average, and a compound carries its elements' errors in proportion.", "Without spin–orbit coupling, which lowers free atoms of Tl, Pb, Bi and Po, the cohesive energy is too high.", "A label such as Se1 counts that element's sites, in the structure's order.", "Our list of phases has no other structure of this formula, so none was compared.", "Without spin–orbit coupling, the gap in r²SCAN+rVV10 of a compound of Pb, Bi or Po can be far wider than the real one, as it is in PbTe and Bi₂Te₃.", "With spin–orbit coupling a gap in r²SCAN+rVV10 is usually too narrow, so it needn't be nearer the real one than the gap without."], "values": {"formation_energy_eV_per_atom": -1.165, "energy_above_hull_meV_per_atom": 42, "cohesive_energy_eV_per_atom": 4.14, "band_gap_eV": 1.45, "gap_is_direct": true, "least_direct_gap_eV": 1.45, "density_g_per_cm3": 6.17, "volume_Å3_per_atom": 26.43, "magnetic_order": "none", "formation_energy_with_spin_orbit_eV_per_atom": -1.115, "band_gap_with_spin_orbit_eV": 0.54, "least_direct_gap_with_spin_orbit_eV": 0.54, "dimensions_of_bonding": 2, "is_polar": true, "nearest_neighbours_Å": {"Sc–Se": 2.64, "Bi–Se": 2.8}, "neighbours": {"Sc": "6 Se (3 at 2.64 and 3 at 2.84 Å) [ScSe₆ octahedron, angles 86 to 98°]", "Bi": "6 Se (3 at 2.80 and 3 at 3.12 Å)", "Se1": "3 Sc at 2.64 Å", "Se2": "3 Sc at 2.84 Å and 3 Bi at 3.12 Å", "Se3": "3 Bi at 2.80 Å"}, "shortest_distances_of_other_pairs_Å": {"Sc–Sc": 3.99, "Bi–Bi": 3.99}, "lowest_mixture_of_other_formulas": [{"formula": "Bi2Se3", "space_group": "R-3m", "share_of_atoms": 0.5, "formation_energy_eV_per_atom": -0.439, "structure_is_from": "the Materials Project"}, {"formula": "Sc2Se3", "space_group": "Fddd", "share_of_atoms": 0.5, "formation_energy_eV_per_atom": -1.976, "structure_is_from": "the Materials Project"}], "energy_above_that_mixture_meV_per_atom": 42}, "structure": {"cell": {"a": 3.987, "c": 28.801}, "sites": [["Sc", "3a", 0, 0, 0], ["Bi", "3a", 0, 0, 0.2025], ["Se", "3a", 0, 0, 0.3784], ["Se", "3a", 0, 0, 0.6088], ["Se", "3a", 0, 0, 0.8137]], "relaxed_in": "r²SCAN+rVV10", "before_relaxation": {"source": "a guess, made by putting other elements into a structure that a learned potential had relaxed, and scaling its cell", "space_group": "R3m", "cell": {"a": 4.05, "c": 29.667}, "sites": [["Sc", "3a", 0, 0, 0], ["Bi", "3a", 0, 0, 0.2059], ["Se", "3a", 0, 0, 0.3782], ["Se", "3a", 0, 0, 0.6084], ["Se", "3a", 0, 0, 0.8192]]}}, "notes_on_the_results": {"notes": ["Through its 6 Se, Sc shares edges with 6 Sc and 3 Bi, and corners with 3 Bi. Through its 6 Se, Bi shares edges with 3 Sc and 6 Bi, and corners with 3 Sc.", "The strongest bonds, judged by their lengths, form layers, and the shortest contact between those is Se–Se at 3.73 Å.", "The formation energy is relative to rhombohedral Bi, hcp Sc (ferromagnetic in r²SCAN+rVV10, unlike the real metal; the moments lower that metal by about 40 meV per Sc atom) and trigonal Se.", "No moments survive from a start with parallel spins.", "The band gap is direct, at the zone-boundary point k = (0, 0, 1.5). Here k is in the reciprocal axes of the conventional cell."]}, "run_times": {"relaxation_and_ground_state": ["The learned potential PET-MAD, first guess at the structure, which DFT may not use (5 atoms): 14 s on 4 vCPUs (Intel Xeon).", "r²SCAN+rVV10 single point, 2 runs (5 atoms): 8 s (64 k-points) and 10 s (100 k-points, spin-polarised) on 4 vCPUs.", "r²SCAN+rVV10 relaxation (5 atoms, 100 k-points, 7 steps): 11 s on 4 vCPUs (AMD EPYC).", "r²SCAN+rVV10 relaxation (5 atoms, 392 k-points, 6 steps): 7 s on 16 vCPUs (AMD EPYC).", "r²SCAN+rVV10 single point with band energies, 2 runs (5 atoms, 100 k-points): 7 s (bands at 13 k-points) and 12 s (bands at 60 k-points) on 4 vCPUs (AMD EPYC).", "r²SCAN+rVV10+SOC single point with band energies (5 atoms, 64 k-points, bands at 8 k-points): 14 s on 4 vCPUs (AMD EPYC).", "r²SCAN+rVV10+SOC single point with band energies (5 atoms, 64 k-points, with a search for the band edges over many further k-points): 10 s on 16 vCPUs (AMD EPYC).", "Together these used 9.6 vCPU-minutes."]}}